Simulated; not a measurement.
{"formula": "In14SnSb", "space_group": "Amm2", "property": "plasma frequency and Fermi velocity", "method": {"name": "r²SCAN", "program": "The DFT code and BoltzTraP2 26.3.1", "known_error": "In our tests on 28 metals, its plasma frequencies missed the measured ones by 13% in the median and were mostly too high, most of all in the magnets Fe and FeSn, at 1.7 and 2.6 times the measured."}, "notes": ["BoltzTraP2 interpolated the bands from 11436 irreducible k-points. The sums over the Fermi surface are at 300 K, without spin–orbit coupling. The plasma frequency is Drude's, unscreened. All electrons are taken to have one mean free path λ, which isn't calculated. Correlations that make electrons heavier are left out.", "The remaining notes are on the crystal's structure and ground state.", "r²SCAN puts grey tin, the reference for Sn, about 0.1 eV per atom too far below white tin, the metal (against the real difference in Mehl et al., arXiv:2010.07168). So a metal's formation energy can be about 0.1 eV too high for each Sn atom, as our fit to measured intermetallics also finds, with a wide scatter. That changes its energy above the hull only where elemental Sn is a competing phase."], "caution": "The crystal's structure or ground state is in some doubt; see the notes after the results.", "values": {"plasma_frequency_eV": 6.43, "rms_fermi_velocity_1e5_m_per_s": 9.57, "resistivity_times_mean_free_path_1e-16_ohm_m2": 12.4, "lowest_plasma_frequency_eV": 5.35, "highest_plasma_frequency_eV": 7.26, "resistivity_times_mean_free_path_along_best_axis_1e-16_ohm_m2": 9.82, "resistivity_times_mean_free_path_along_worst_axis_1e-16_ohm_m2": 16.5}, "structure": {"cell": {"a": 11.841, "b": 6.43, "c": 11.34}, "sites": [["In", "2a", 0, 0, 0], ["In", "2a", 0, 0, 0.5025], ["In", "4c", 0.2466, 0, 0.2556], ["In", "4c", 0.2458, 0, 0.7541], ["In", "4d", 0, 0.2503, 0.7512], ["In", "4e", 0.5, 0.2567, 0.0146], ["In", "8f", 0.2402, 0.2499, 0.5047], ["Sn", "2b", 0.5, 0, 0.7727], ["Sb", "2b", 0.5, 0, 0.2508]], "relaxed_in": "r²SCAN", "starting_structure": "a calculated one from the Alexandria database"}, "ground_state": {"method": "r²SCAN", "program": "dft", "energy_above_hull_meV_per_atom": 60, "magnetic_order": "none"}, "notes_on_the_results": {"notes": ["The plasma frequency is 7.26 eV along b, 6.52 along c and 5.35 along a, with a root mean square of 6.43. On their own k-mesh, these sums have 0.47 states per eV and atom at the Fermi level.", "The resistivity times λ is 9.82 × 10⁻¹⁶ Ω m² along b, 12.4 along c and 16.5 along a, with a harmonic mean of 12.4.", "The remaining notes are on the crystal's structure and ground state.", "The crystal's relaxation moved far from the starting structure."]}, "run_times": {"this_property": ["r²SCAN single point with band energies, 23 runs (16 atoms, 108 k-points): from 13 s (bands at 40 k-points) to 5.7 min (bands at 1,456 k-points) on 16 vCPUs, summing to 50 min.", "BoltzTraP2, band interpolation and Boltzmann transport, 5 runs (16 atoms, 11 bands): from 10 s (40 irreducible k-points) to 35 s (1,542 irreducible k-points) on 4 vCPUs (AMD EPYC), summing to 94 s.", "BoltzTraP2, band interpolation and Boltzmann transport, 2 runs (16 atoms, 11 bands): 71 s (4,368 irreducible k-points) and 8.9 min (11,436 irreducible k-points) on 32 vCPUs (AMD EPYC).", "Together these used 19 vCPU-hours."]}}